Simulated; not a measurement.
{"formula": "Pb2CdBr6", "space_group": "P-3", "property": "spin–orbit splittings at the band edges", "method": {"name": "r²SCAN with spin–orbit coupling", "program": "dft", "known_error": "In our tests on 11 semiconductors with no atom heavier than tellurium, r²SCAN's split-off energies were typically 5% under the measured ones (in Carrier and Wei, arXiv:cond-mat/0403409), while its gaps are usually too narrow, and its spin splittings have had only one test against measurement (Sakano et al., arXiv:1205.3005)."}, "notes": ["The bands, and so the gap, were made self-consistent with spin–orbit coupling, with no atom moved.", "The crystal has an inversion, which with time reversal keeps every level twofold, so no band's spins are split.", "Coordinates of k are in the reciprocal axes of the conventional cell.", "The remaining notes are on the crystal's structure and ground state.", "Without spin–orbit coupling, the gap in r²SCAN+rVV10 of a halide of Tl or Pb is typically about 10% too narrow.", "With spin–orbit coupling a gap in r²SCAN+rVV10 is usually too narrow, so it needn't be nearer the real one than the gap without."], "caution": "The crystal's structure or ground state is in some doubt; see the notes after the results.", "values": {"r²SCAN_gap_without_the_coupling_eV": 3.45, "r²SCAN_gap_with_the_coupling_eV": 2.95, "valence_top_at": "near k = (0, 0, 0.37)", "conduction_bottom_at": "near k = (0, 0, 0.25)", "valence_spin_splitting_meV": 0, "valence_spin_splitting_coefficient_α_eV_Å": 0, "conduction_spin_splitting_meV": 0, "conduction_spin_splitting_coefficient_α_eV_Å": 0}, "structure": {"cell": {"a": 7.454, "c": 5.845}, "sites": [["Pb", "2d", "1/3", "2/3", 0.0929], ["Cd", "1a", 0, 0, 0], ["Br", "6g", 0.0723, 0.3475, 0.7465]], "relaxed_in": "r²SCAN+rVV10", "starting_structure": "a calculated one, made by putting other elements into a structure from the Materials Project or the Crystallography Open Database and relaxing it with the learned potential PET-OMat"}, "ground_state": {"method": "r²SCAN+rVV10", "program": "dft", "energy_above_hull_meV_per_atom": 28, "magnetic_order": "none"}, "notes_on_the_results": {"notes": ["Without the coupling, neither edge is a threefold level that lies clear of the other bands, so no split-off energy is given.", "The remaining notes are on the crystal's structure and ground state.", "The crystal's relaxation moved far from the starting structure."]}, "run_times": {"this_property": ["r²SCAN single point, 2 runs (9 atoms): 7 s (36 k-points) and 14 s (175 k-points) on 4 vCPUs (Intel Xeon).", "r²SCAN single point with band energies, 3 runs (9 atoms, 36 k-points): from 6 s (bands at 19 k-points) to 27 s (bands at 70 k-points) on 4 vCPUs, summing to 44 s.", "r²SCAN+SOC single point with band energies (9 atoms, 36 k-points, with a search for the band edges over many further k-points): 5 s on 16 vCPUs (AMD EPYC).", "Together these used 5.7 vCPU-minutes."]}}